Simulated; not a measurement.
{"formula": "ZrI2", "space_group": "P2_1/m", "property": "Bader charges", "method": {"name": "r²SCAN+rVV10, with Bader's analysis of the density", "program": "our DFT code", "known_error": "In our tests on over 100 crystals, our DFT code's and VASP's mean charges of an element differed by 0.01 e in the median, and by about 0.3 e at most, in perchlorates, where our DFT code's match a calculation with all the electrons."}, "notes": ["A Bader charge is not an oxidation state: in a salt it's usually smaller, and in an alloy it also counts how the atoms share the space.", "Our own script averages the atoms' charges, and gives any maximum of the density on a bond between two like atoms of a non-metal or metalloid to those atoms.", "The values leave out spin–orbit coupling."], "caution": "The crystal's structure or ground state is in some doubt; see the notes after the results.", "values": {"mean_charges_e": {"Zr": 1.26, "I": -0.63}, "mean_basin_volumes_Å3": {"Zr": 17.4, "I": 39.6}}, "structure": {"cell": {"a": 6.863, "b": 3.75, "c": 15.07, "beta": 95.69}, "sites": [["Zr", "2e", 0.1866, 0.25, 0.497], ["Zr", "2e", 0.6877, 0.25, 0.0034], ["I", "2e", 0.1032, 0.25, 0.1092], ["I", "2e", 0.3877, 0.25, 0.8533], ["I", "2e", 0.5547, 0.25, 0.3908], ["I", "2e", 0.9494, 0.25, 0.6466]], "relaxed_in": "r²SCAN+rVV10", "starting_structure": "a measured one from the Crystallography Open Database"}, "ground_state": {"method": "r²SCAN+rVV10", "program": "our DFT code", "energy_above_hull_meV_per_atom": 0, "magnetic_order": "none"}, "notes_on_the_results": {"notes": ["The remaining notes are on the crystal's structure and ground state.", "In r²SCAN+rVV10, a gap as narrow as this crystal's is often half the real one, or less."]}, "run_times": {"this_property": ["Our DFT code, r²SCAN+rVV10 single point with Bader charges (12 atoms, 100 k-points): 15 s on 16 vCPUs (AMD EPYC)."]}}